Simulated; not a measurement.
{"material": "amorphous Hf₁O₁.₇₁N₀.₁₉ on GaN", "family": "amorphous insulators on GaN and silicon carbide", "design": {"channel": "GaN", "host": "Hf", "guest": null, "share": 0.2, "nitrogen": 0.1}, "what": "one periodic stack of amorphous Hf₁O₁.₇₁N₀.₁₉ and GaN(0001), with two interfaces", "formula": "Ga120Hf37H18N128O71", "method": "Quenched from the melt with the learned potential PET-MAD, and partly relaxed in r²SCAN with the channel's inner planes held. The barriers use this stack's line-up, HSE06 edges for the channel, and dielectric-dependent PBE0 edges for the vibrating glass. The channel is two mirrored halves, whose backs are capped with hydrogen and face each other across a gap.", "check_against_measurements": {"summary": "Barriers for holes were compared with 18 photoemission values from three groups, mostly of simple oxides on GaN. A change of insulator within one group's values was 0.63 eV off, against 1.03 eV for predicting no change, but among the metal oxides alone it was hardly better than predicting no change. Barriers for electrons failed the same check (1.6 eV off, no better than no change), and oxynitrides, the interface's own dipole and the other properties are unchecked.", "properties": {"barrier for holes": {"bar": "missed, with an error in a change of 0.63 eV, where 0.5 was allowed and predicting no change gives 1.03", "least_change_taken_as_resolved": "0.65 eV"}}, "failed": {"barrier for electrons": "an error in a change of 1.63 eV, against a bar of 0.50 and 1.60 for predicting no change"}}, "known_limit": "Against 12 measured cases on GaN and SiC, ten of this method's conduction edges were within about 0.8 eV, as often high as low. MgO's was about 3 eV too low, and that of an oxide of Al and Ti 1.5 eV too high. So a change in the barrier for electrons between insulators was no better than predicting none.", "caveats": ["By our own rule, a cell is partly crystallised if its cations' strongest Bragg peak is over half a perfect crystal's. Glassy ones have 0.15 to 0.4 of it, and some lie between.", "The hybrid's gaps of these glasses can miss those of real films by about 2 eV either way. Silica's is 9.9 eV against a measured 8.9 (Afanas'ev and Stesmans, 2000), and MgO's barriers on GaN are 2.3 eV for holes and 0.1 for electrons, against a measured 1.2 and 2.8 (Supardan and colleagues, 2019)."], "against_photoemission": "This very pair wasn't compared. In the check's HfO₂ on GaN, the barrier for holes is 0.31 eV above the median of 2 series of measurements (whose values span 1.3 eV). Nitrogen moves the valence edge, and this design may miss by another amount.", "quench_ps": 13.8, "partly_crystallised": false, "strongest_bragg_peak_of_the_cations": 0.32, "barriers_ev": {"electrons": 1.762, "holes": 0.381}, "r2scan_gap_at_one_k_point_ev": 2.316, "largest_force_left_ev_angstrom": 0.047, "structure_from_learned_potential": {"lattice_angstrom": [[9.567, 5.524, 0.0], [-9.567, 5.524, 0.0], [0.0, 0.0, 44.597]], "sites_fractional": [["Ga", 0.9974, 0.4982, 0.6294], ["Ga", 0.1636, 0.8329, 0.6295], ["Ga", 0.9951, 0.9943, 0.6277], ["Ga", 0.1593, 0.3268, 0.6319], ["Ga", 0.325, 0.6582, 0.6283], ["Ga", 0.3276, 0.1631, 0.6286], ["Ga", 0.4978, 0.4939, 0.6324], ["Ga", 0.6615, 0.832, 0.6287], ["Ga", 0.4923, 0.9973, 0.6259], ["Ga", 0.6661, 0.33, 0.6313], ["Ga", 0.826, 0.6615, 0.6277], ["Ga", 0.8315, 0.1647, 0.6272], ["N", 0.1629, 0.6662, 0.6149], ["N", 0.3264, 0.9987, 0.6134], ["N", 0.1612, 0.1638, 0.615], ["N", 0.3304, 0.4923, 0.6167], ["N", 0.4911, 0.8278, 0.614], ["N", 0.4993, 0.3302, 0.6162], ["N", 0.6582, 0.6614, 0.6155], ["N", 0.8296, 0.9966, 0.614], ["N", 0.6633, 0.1647, 0.615], ["N", 0.8293, 0.4955, 0.6151], ["N", 0.9943, 0.8276, 0.6144], ["N", 0.9995, 0.3327, 0.6145], ["Ga", 0.1663, 0.667, 0.571], ["Ga", 0.3318, 0.9998, 0.5702], ["Ga", 0.1661, 0.1669, 0.5711], ["Ga", 0.3332, 0.4983, 0.5719], ["Ga", 0.4987, 0.8321, 0.5705], ["Ga", 0.5005, 0.3335, 0.5717], ["Ga", 0.6648, 0.6655, 0.5712], ["Ga", 0.8329, 0.9994, 0.5705], ["Ga", 0.6666, 0.1674, 0.5708], ["Ga", 0.833, 0.4989, 0.5712], ["Ga", 0.9996, 0.8327, 0.5707], ["Ga", 0.0011, 0.3338, 0.571], ["N", 0.0, 0.5, 0.5565], ["N", 0.1667, 0.8333, 0.5565], ["N", 0.0, 0.0, 0.5565], ["N", 0.1667, 0.3333, 0.5565], ["N", 0.3333, 0.6667, 0.5565], ["N", 0.3333, 0.1667, 0.5565], ["N", 0.5, 0.5, 0.5565], ["N", 0.6667, 0.8333, 0.5565], ["N", 0.5, 0.0, 0.5565], ["N", 0.6667, 0.3333, 0.5565], ["N", 0.8333, 0.6667, 0.5565], ["N", 0.8333, 0.1667, 0.5565], ["Ga", 0.0, 0.5, 0.5127], ["Ga", 0.1667, 0.8333, 0.5127], ["Ga", 0.0, 0.0, 0.5127], ["Ga", 0.1667, 0.3333, 0.5127], ["Ga", 0.3333, 0.6667, 0.5127], ["Ga", 0.3333, 0.1667, 0.5127], ["Ga", 0.5, 0.5, 0.5127], ["Ga", 0.6667, 0.8333, 0.5127], ["Ga", 0.5, 0.0, 0.5127], ["Ga", 0.6667, 0.3333, 0.5127], ["Ga", 0.8333, 0.6667, 0.5127], ["Ga", 0.8333, 0.1667, 0.5127], ["N", 0.1667, 0.6667, 0.4983], ["N", 0.3333, 1.0, 0.4983], ["N", 0.1667, 0.1667, 0.4983], ["N", 0.3333, 0.5, 0.4983], ["N", 0.5, 0.8333, 0.4983], ["N", 0.5, 0.3333, 0.4983], ["N", 0.6667, 0.6667, 0.4983], ["N", 0.8333, 1.0, 0.4983], ["N", 0.6667, 0.1667, 0.4983], ["N", 0.8333, 0.5, 0.4983], ["N", 0.0, 0.8333, 0.4983], ["N", 1.0, 0.3333, 0.4983], ["Ga", 0.1667, 0.6667, 0.4544], ["Ga", 0.3333, 1.0, 0.4544], ["Ga", 0.1667, 0.1667, 0.4544], ["Ga", 0.3333, 0.5, 0.4544], ["Ga", 0.5, 0.8333, 0.4544], ["Ga", 0.5, 0.3333, 0.4544], ["Ga", 0.6667, 0.6667, 0.4544], ["Ga", 0.8333, 1.0, 0.4544], ["Ga", 0.6667, 0.1667, 0.4544], ["Ga", 0.8333, 0.5, 0.4544], ["Ga", 0.0, 0.8333, 0.4544], ["Ga", 1.0, 0.3333, 0.4544], ["N", 0.0, 0.5, 0.4401], ["N", 0.1667, 0.8333, 0.4401], ["N", 0.0, 0.0, 0.4401], ["N", 0.1667, 0.3333, 0.4401], ["N", 0.3333, 0.6667, 0.4401], ["N", 0.3333, 0.1667, 0.4401], ["N", 0.5, 0.5, 0.4401], ["N", 0.6667, 0.8333, 0.4401], ["N", 0.5, 0.0, 0.4401], ["N", 0.6667, 0.3333, 0.4401], ["N", 0.8333, 0.6667, 0.4401], ["N", 0.8333, 0.1667, 0.4401], ["Ga", 0.0, 0.5, 0.3962], ["Ga", 0.1667, 0.8333, 0.3962], ["Ga", 0.0, 0.0, 0.3962], ["Ga", 0.1667, 0.3333, 0.3962], ["Ga", 0.3333, 0.6667, 0.3962], ["Ga", 0.3333, 0.1667, 0.3962], ["Ga", 0.5, 0.5, 0.3962], ["Ga", 0.6667, 0.8333, 0.3962], ["Ga", 0.5, 0.0, 0.3962], ["Ga", 0.6667, 0.3333, 0.3962], ["Ga", 0.8333, 0.6667, 0.3962], ["Ga", 0.8333, 0.1667, 0.3962], ["N", 0.1667, 0.6667, 0.3818], ["N", 0.3333, 1.0, 0.3818], ["N", 0.1667, 0.1667, 0.3818], ["N", 0.3333, 0.5, 0.3818], ["N", 0.5, 0.8333, 0.3818], ["N", 0.5, 0.3333, 0.3818], ["N", 0.6667, 0.6667, 0.3818], ["N", 0.8333, 1.0, 0.3818], ["N", 0.6667, 0.1667, 0.3818], ["N", 0.8333, 0.5, 0.3818], ["N", 0.0, 0.8333, 0.3818], ["N", 1.0, 0.3333, 0.3818], ["H", 0.3333, 1.0, 0.359], ["H", 0.1667, 0.1667, 0.359], ["H", 0.3333, 0.5, 0.359], ["H", 0.5, 0.8333, 0.359], ["H", 0.6667, 0.6667, 0.359], ["H", 0.6667, 0.1667, 0.359], ["H", 0.8333, 0.5, 0.359], ["H", 0.0, 0.8333, 0.359], ["H", 1.0, 0.3333, 0.359], ["Ga", 0.0066, 0.5044, 0.9998], ["Ga", 0.167, 0.8364, 0.9999], ["Ga", 0.0047, 0.0045, 0.0002], ["Ga", 0.1719, 0.3362, 0.9988], ["Ga", 0.3437, 0.6689, 0.0021], ["Ga", 0.3369, 0.1677, 0.9975], ["Ga", 0.5007, 0.494, 0.0014], ["Ga", 0.6708, 0.8331, 0.0001], ["Ga", 0.4959, 0.9952, 0.0], ["Ga", 0.6686, 0.3345, 0.9971], ["Ga", 0.8331, 0.6623, 0.0001], ["Ga", 0.834, 0.1674, 0.0074], ["N", 0.1733, 0.6703, 0.0136], ["N", 0.3326, 0.0015, 0.0149], ["N", 0.1708, 0.17, 0.0138], ["N", 0.3352, 0.4976, 0.0154], ["N", 0.5069, 0.836, 0.0153], ["N", 0.5026, 0.3294, 0.0145], ["N", 0.6678, 0.664, 0.0146], ["N", 0.8365, 0.0013, 0.0146], ["N", 0.6654, 0.1657, 0.0134], ["N", 0.8376, 0.4982, 0.0142], ["N", 0.9978, 0.8335, 0.0143], ["N", 0.0034, 0.3351, 0.0137], ["Ga", 0.1677, 0.6679, 0.058], ["Ga", 0.3328, 0.0007, 0.058], ["Ga", 0.1682, 0.1674, 0.0576], ["Ga", 0.3337, 0.4993, 0.0587], ["Ga", 0.5012, 0.8341, 0.0586], ["Ga", 0.5, 0.3321, 0.0579], ["Ga", 0.6669, 0.6659, 0.0582], ["Ga", 0.8338, 0.9983, 0.0591], ["Ga", 0.6642, 0.1668, 0.0584], ["Ga", 0.8334, 0.4995, 0.0578], ["Ga", 0.9997, 0.8331, 0.0581], ["Ga", 0.0026, 0.3355, 0.0588], ["N", 0.0, 0.5, 0.0726], ["N", 0.1667, 0.8333, 0.0726], ["N", 0.0, 0.0, 0.0726], ["N", 0.1667, 0.3333, 0.0726], ["N", 0.3333, 0.6667, 0.0726], ["N", 0.3333, 0.1667, 0.0726], ["N", 0.5, 0.5, 0.0726], ["N", 0.6667, 0.8333, 0.0726], ["N", 0.5, 0.0, 0.0726], ["N", 0.6667, 0.3333, 0.0726], ["N", 0.8333, 0.6667, 0.0726], ["N", 0.8333, 0.1667, 0.0726], ["Ga", 0.0, 0.5, 0.1165], ["Ga", 0.1667, 0.8333, 0.1165], ["Ga", 0.0, 0.0, 0.1165], ["Ga", 0.1667, 0.3333, 0.1165], ["Ga", 0.3333, 0.6667, 0.1165], ["Ga", 0.3333, 0.1667, 0.1165], ["Ga", 0.5, 0.5, 0.1165], ["Ga", 0.6667, 0.8333, 0.1165], ["Ga", 0.5, 0.0, 0.1165], ["Ga", 0.6667, 0.3333, 0.1165], ["Ga", 0.8333, 0.6667, 0.1165], ["Ga", 0.8333, 0.1667, 0.1165], ["N", 0.1667, 0.6667, 0.1308], ["N", 0.3333, 1.0, 0.1308], ["N", 0.1667, 0.1667, 0.1308], ["N", 0.3333, 0.5, 0.1308], ["N", 0.5, 0.8333, 0.1308], ["N", 0.5, 0.3333, 0.1308], ["N", 0.6667, 0.6667, 0.1308], ["N", 0.8333, 1.0, 0.1308], ["N", 0.6667, 0.1667, 0.1308], ["N", 0.8333, 0.5, 0.1308], ["N", 0.0, 0.8333, 0.1308], ["N", 1.0, 0.3333, 0.1308], ["Ga", 0.1667, 0.6667, 0.1747], ["Ga", 0.3333, 1.0, 0.1747], ["Ga", 0.1667, 0.1667, 0.1747], ["Ga", 0.3333, 0.5, 0.1747], ["Ga", 0.5, 0.8333, 0.1747], ["Ga", 0.5, 0.3333, 0.1747], ["Ga", 0.6667, 0.6667, 0.1747], ["Ga", 0.8333, 1.0, 0.1747], ["Ga", 0.6667, 0.1667, 0.1747], ["Ga", 0.8333, 0.5, 0.1747], ["Ga", 0.0, 0.8333, 0.1747], ["Ga", 1.0, 0.3333, 0.1747], ["N", 0.0, 0.5, 0.1891], ["N", 0.1667, 0.8333, 0.1891], ["N", 0.0, 0.0, 0.1891], ["N", 0.1667, 0.3333, 0.1891], ["N", 0.3333, 0.6667, 0.1891], ["N", 0.3333, 0.1667, 0.1891], ["N", 0.5, 0.5, 0.1891], ["N", 0.6667, 0.8333, 0.1891], ["N", 0.5, 0.0, 0.1891], ["N", 0.6667, 0.3333, 0.1891], ["N", 0.8333, 0.6667, 0.1891], ["N", 0.8333, 0.1667, 0.1891], ["Ga", 0.0, 0.5, 0.2329], ["Ga", 0.1667, 0.8333, 0.2329], ["Ga", 0.0, 0.0, 0.2329], ["Ga", 0.1667, 0.3333, 0.2329], ["Ga", 0.3333, 0.6667, 0.2329], ["Ga", 0.3333, 0.1667, 0.2329], ["Ga", 0.5, 0.5, 0.2329], ["Ga", 0.6667, 0.8333, 0.2329], ["Ga", 0.5, 0.0, 0.2329], ["Ga", 0.6667, 0.3333, 0.2329], ["Ga", 0.8333, 0.6667, 0.2329], ["Ga", 0.8333, 0.1667, 0.2329], ["N", 0.1667, 0.6667, 0.2473], ["N", 0.3333, 1.0, 0.2473], ["N", 0.1667, 0.1667, 0.2473], ["N", 0.3333, 0.5, 0.2473], ["N", 0.5, 0.8333, 0.2473], ["N", 0.5, 0.3333, 0.2473], ["N", 0.6667, 0.6667, 0.2473], ["N", 0.8333, 1.0, 0.2473], ["N", 0.6667, 0.1667, 0.2473], ["N", 0.8333, 0.5, 0.2473], ["N", 0.0, 0.8333, 0.2473], ["N", 1.0, 0.3333, 0.2473], ["H", 0.3333, 1.0, 0.2702], ["H", 0.1667, 0.1667, 0.2702], ["H", 0.3333, 0.5, 0.2702], ["H", 0.5, 0.8333, 0.2702], ["H", 0.6667, 0.6667, 0.2702], ["H", 0.6667, 0.1667, 0.2702], ["H", 0.8333, 0.5, 0.2702], ["H", 0.0, 0.8333, 0.2702], ["H", 1.0, 0.3333, 0.2702], ["N", 0.9587, 0.333, 0.7247], ["O", 0.5793, 0.5446, 0.9042], ["Hf", 0.6987, 0.5052, 0.7008], ["O", 0.4163, 0.6814, 0.8386], ["Hf", 0.5167, 0.3391, 0.9274], ["O", 0.3216, 0.8384, 0.717], ["N", 0.1512, 0.3128, 0.6754], ["Hf", 0.9094, 0.5221, 0.8209], ["O", 0.6873, 0.338, 0.6738], ["O", 0.3217, 0.1865, 0.837], ["Hf", 0.8556, 0.4758, 0.9328], ["O", 0.71, 0.3568, 0.7324], ["O", 0.854, 0.5728, 0.7816], ["O", 0.8418, 0.1736, 0.6685], ["Hf", 0.1877, 0.0746, 0.8683], ["O", 0.3692, 0.7198, 0.7764], ["O", 0.6686, 0.2885, 0.7955], ["N", 0.8881, 0.6327, 0.7237], ["O", 0.173, 0.3473, 0.957], ["Hf", 0.5287, 0.1727, 0.7608], ["Hf", 0.8162, 0.7276, 0.7596], ["O", 0.4049, 0.6324, 0.9064], ["N", 0.3377, 0.1733, 0.9546], ["N", 0.68, 0.3513, 0.9555], ["Hf", 0.3073, 0.3402, 0.8082], ["O", 0.5909, 0.1605, 0.8463], ["Hf", 0.9705, 0.8408, 0.9361], ["O", 0.6836, 0.823, 0.9596], ["O", 0.4327, 0.2742, 0.7862], ["Hf", 0.1375, 0.4865, 0.6983], ["O", 0.9464, 0.681, 0.8491], ["O", 0.03, 0.512, 0.9575], ["O", 0.8674, 0.8634, 0.7245], ["O", 0.1006, 0.5576, 0.8498], ["Hf", 0.7588, 0.1671, 0.814], ["O", 0.4537, 0.9678, 0.9606], ["Hf", 0.3712, 0.4705, 0.8779], ["O", 0.9415, 0.6624, 0.9051], ["O", 0.1147, 0.1812, 0.7298], ["Hf", 0.5418, 0.3001, 0.8277], ["O", 0.2065, 0.4356, 0.7837], ["O", 0.8126, 0.6564, 0.6694], ["O", 0.0272, 0.1445, 0.8916], ["Hf", 0.8291, 0.9673, 0.8718], ["O", 0.2277, 0.9176, 0.8644], ["Hf", 0.6841, 0.2112, 0.8867], ["O", 0.1234, 0.666, 0.7969], ["O", 0.6191, 0.5711, 0.7359], ["Hf", 0.467, 0.612, 0.7514], ["O", 0.8498, 0.3346, 0.8467], ["Hf", 0.1669, 0.1949, 0.9305], ["Hf", 0.0339, 0.2725, 0.7647], ["Hf", 0.5467, 0.6602, 0.9374], ["O", 0.978, 0.9806, 0.6698], ["O", 0.8933, 0.3448, 0.9044], ["O", 0.7967, 0.0645, 0.7195], ["Hf", 0.4706, 0.8265, 0.6876], ["O", 0.1732, 0.4252, 0.8988], ["O", 0.9277, 0.1604, 0.8382], ["Hf", 0.3318, 0.9986, 0.935], ["O", 0.0011, 0.9721, 0.8473], ["O", 0.6513, 0.791, 0.7715], ["Hf", 0.9746, 0.8121, 0.6963], ["O", 0.529, 0.7865, 0.7262], ["O", 0.7001, 0.4118, 0.8973], ["O", 0.4611, 0.9876, 0.6672], ["O", 0.3749, 0.1937, 0.7274], ["O", 0.3196, 0.1621, 0.6705], ["Hf", 0.6579, 0.9634, 0.7507], ["O", 0.3154, 0.475, 0.723], ["Hf", 0.2451, 0.5893, 0.8144], ["O", 0.4734, 0.4431, 0.8428], ["O", 0.8522, 0.6577, 0.9586], ["O", 0.374, 0.6512, 0.9617], ["O", 0.2115, 0.3969, 0.8428], ["O", 0.694, 0.741, 0.8596], ["O", 0.1591, 0.8611, 0.6703], ["O", 0.0134, 0.9056, 0.7742], ["Hf", 0.6065, 0.7297, 0.8191], ["O", 0.7175, 0.4812, 0.8392], ["Hf", 0.2466, 0.7822, 0.7594], ["O", 0.5011, 0.46, 0.6759], ["Hf", 0.2149, 0.5614, 0.9322], ["N", 0.1263, 0.1694, 0.7904], ["O", 0.6354, 0.843, 0.6682], ["Hf", 0.9344, 0.9883, 0.8061], ["N", 0.3251, 0.2847, 0.8988], ["Hf", 0.916, 0.4877, 0.7486], ["O", 0.315, 0.6472, 0.6711], ["O", 0.7292, 0.0591, 0.8883], ["Hf", 0.1153, 0.7233, 0.8752], ["Hf", 0.9697, 0.1253, 0.695], ["O", 0.5941, 0.0447, 0.7836], ["O", 0.2124, 0.7216, 0.9128], ["Hf", 0.322, 0.3191, 0.6978], ["Hf", 0.7636, 0.6152, 0.8756], ["O", 0.0084, 0.0186, 0.9582], ["O", 0.1221, 0.5995, 0.7361], ["N", 0.5677, 0.0768, 0.7244], ["O", 0.5048, 0.4858, 0.9594], ["O", 0.3245, 0.9947, 0.7697], ["O", 0.1509, 0.8571, 0.9591], ["O", 0.1475, 0.9402, 0.7225], ["O", 0.015, 0.5021, 0.6701], ["O", 0.8516, 0.0929, 0.7789], ["Hf", 0.3299, 0.0124, 0.698], ["Hf", 0.1918, 0.0731, 0.7588], ["O", 0.9298, 0.3628, 0.7885], ["O", 0.498, 0.1476, 0.9084], ["O", 0.8424, 0.8372, 0.9038], ["O", 0.4686, 0.5448, 0.7929], ["Hf", 0.7481, 0.2231, 0.7032], ["Hf", 0.0144, 0.3215, 0.8689], ["O", 0.1487, 0.9934, 0.9121], ["O", 0.8057, 0.7701, 0.8055], ["O", 0.7207, 0.9449, 0.8273]]}, "structure_after_r2scan": {"lattice_angstrom": [[9.567, 5.524, 0.0], [-9.567, 5.524, 0.0], [0.0, 0.0, 44.597]], "sites_fractional": [["Ga", 0.9983, 0.4996, 0.629], ["Ga", 0.1648, 0.8351, 0.6295], ["Ga", 0.9965, 0.9965, 0.6276], ["Ga", 0.1599, 0.328, 0.6318], ["Ga", 0.3258, 0.6595, 0.628], ["Ga", 0.3288, 0.165, 0.6286], ["Ga", 0.4987, 0.4955, 0.6325], ["Ga", 0.6633, 0.8337, 0.6283], ["Ga", 0.4939, 0.9996, 0.6259], ["Ga", 0.6673, 0.3323, 0.6313], ["Ga", 0.8277, 0.6636, 0.6279], ["Ga", 0.8326, 0.1664, 0.6274], ["N", 0.164, 0.668, 0.6147], ["N", 0.3279, 0.0006, 0.6134], ["N", 0.1627, 0.1652, 0.6148], ["N", 0.3314, 0.4936, 0.6165], ["N", 0.4922, 0.8297, 0.6139], ["N", 0.5005, 0.332, 0.6161], ["N", 0.6595, 0.6627, 0.6154], ["N", 0.8311, 0.9988, 0.6138], ["N", 0.6647, 0.1667, 0.6149], ["N", 0.8305, 0.4976, 0.615], ["N", 0.9955, 0.8295, 0.6144], ["N", 0.0001, 0.3339, 0.6143], ["Ga", 0.1663, 0.6673, 0.571], ["Ga", 0.3319, 0.0001, 0.5703], ["Ga", 0.1663, 0.1672, 0.5712], ["Ga", 0.3334, 0.4983, 0.5719], ["Ga", 0.4988, 0.8325, 0.5706], ["Ga", 0.5007, 0.3337, 0.5719], ["Ga", 0.6649, 0.6655, 0.5714], ["Ga", 0.8332, 0.9999, 0.5705], ["Ga", 0.6669, 0.1677, 0.5709], ["Ga", 0.833, 0.4993, 0.5712], ["Ga", 0.9997, 0.8328, 0.5708], ["Ga", 0.0012, 0.3339, 0.571], ["N", 0.0, 0.5, 0.5565], ["N", 0.1667, 0.8333, 0.5565], ["N", 0.0, 0.0, 0.5565], ["N", 0.1667, 0.3333, 0.5565], ["N", 0.3333, 0.6667, 0.5565], ["N", 0.3333, 0.1667, 0.5565], ["N", 0.5, 0.5, 0.5565], ["N", 0.6667, 0.8333, 0.5565], ["N", 0.5, 0.0, 0.5565], ["N", 0.6667, 0.3333, 0.5565], ["N", 0.8333, 0.6667, 0.5565], ["N", 0.8333, 0.1667, 0.5565], ["Ga", 0.0, 0.5, 0.5127], ["Ga", 0.1667, 0.8333, 0.5127], ["Ga", 0.0, 0.0, 0.5127], ["Ga", 0.1667, 0.3333, 0.5127], ["Ga", 0.3333, 0.6667, 0.5127], ["Ga", 0.3333, 0.1667, 0.5127], ["Ga", 0.5, 0.5, 0.5127], ["Ga", 0.6667, 0.8333, 0.5127], ["Ga", 0.5, 0.0, 0.5127], ["Ga", 0.6667, 0.3333, 0.5127], ["Ga", 0.8333, 0.6667, 0.5127], ["Ga", 0.8333, 0.1667, 0.5127], ["N", 0.1667, 0.6667, 0.4983], ["N", 0.3333, 1.0, 0.4983], ["N", 0.1667, 0.1667, 0.4983], ["N", 0.3333, 0.5, 0.4983], ["N", 0.5, 0.8333, 0.4983], ["N", 0.5, 0.3333, 0.4983], ["N", 0.6667, 0.6667, 0.4983], ["N", 0.8333, 1.0, 0.4983], ["N", 0.6667, 0.1667, 0.4983], ["N", 0.8333, 0.5, 0.4983], ["N", 0.0, 0.8333, 0.4983], ["N", 1.0, 0.3333, 0.4983], ["Ga", 0.1667, 0.6667, 0.4544], ["Ga", 0.3333, 1.0, 0.4544], ["Ga", 0.1667, 0.1667, 0.4544], ["Ga", 0.3333, 0.5, 0.4544], ["Ga", 0.5, 0.8333, 0.4544], ["Ga", 0.5, 0.3333, 0.4544], ["Ga", 0.6667, 0.6667, 0.4544], ["Ga", 0.8333, 1.0, 0.4544], ["Ga", 0.6667, 0.1667, 0.4544], ["Ga", 0.8333, 0.5, 0.4544], ["Ga", 0.0, 0.8333, 0.4544], ["Ga", 1.0, 0.3333, 0.4544], ["N", 0.0, 0.5, 0.4401], ["N", 0.1667, 0.8333, 0.4401], ["N", 0.0, 0.0, 0.4401], ["N", 0.1667, 0.3333, 0.4401], ["N", 0.3333, 0.6667, 0.4401], ["N", 0.3333, 0.1667, 0.4401], ["N", 0.5, 0.5, 0.4401], ["N", 0.6667, 0.8333, 0.4401], ["N", 0.5, 0.0, 0.4401], ["N", 0.6667, 0.3333, 0.4401], ["N", 0.8333, 0.6667, 0.4401], ["N", 0.8333, 0.1667, 0.4401], ["Ga", 0.0, 0.5, 0.3962], ["Ga", 0.1667, 0.8333, 0.3962], ["Ga", 0.0, 0.0, 0.3962], ["Ga", 0.1667, 0.3333, 0.3962], ["Ga", 0.3333, 0.6667, 0.3962], ["Ga", 0.3333, 0.1667, 0.3962], ["Ga", 0.5, 0.5, 0.3962], ["Ga", 0.6667, 0.8333, 0.3962], ["Ga", 0.5, 0.0, 0.3962], ["Ga", 0.6667, 0.3333, 0.3962], ["Ga", 0.8333, 0.6667, 0.3962], ["Ga", 0.8333, 0.1667, 0.3962], ["N", 0.1667, 0.6667, 0.3818], ["N", 0.3333, 1.0, 0.3818], ["N", 0.1667, 0.1667, 0.3818], ["N", 0.3333, 0.5, 0.3818], ["N", 0.5, 0.8333, 0.3818], ["N", 0.5, 0.3333, 0.3818], ["N", 0.6667, 0.6667, 0.3818], ["N", 0.8333, 1.0, 0.3818], ["N", 0.6667, 0.1667, 0.3818], ["N", 0.8333, 0.5, 0.3818], ["N", 0.0, 0.8333, 0.3818], ["N", 1.0, 0.3333, 0.3818], ["H", 0.3333, 1.0, 0.359], ["H", 0.1667, 0.1667, 0.359], ["H", 0.3333, 0.5, 0.359], ["H", 0.5, 0.8333, 0.359], ["H", 0.6667, 0.6667, 0.359], ["H", 0.6667, 0.1667, 0.359], ["H", 0.8333, 0.5, 0.359], ["H", 0.0, 0.8333, 0.359], ["H", 1.0, 0.3333, 0.359], ["Ga", 0.0062, 0.5042, 0.0006], ["Ga", 0.1685, 0.8383, 0.9989], ["Ga", 0.0063, 0.0071, 0.9998], ["Ga", 0.1722, 0.3361, 0.9997], ["Ga", 0.3429, 0.6699, 0.0015], ["Ga", 0.3385, 0.171, 0.9976], ["Ga", 0.5025, 0.497, 0.0011], ["Ga", 0.6705, 0.834, 0.9999], ["Ga", 0.4964, 0.9969, 0.9996], ["Ga", 0.6716, 0.338, 0.9967], ["Ga", 0.8361, 0.6652, 0.0001], ["Ga", 0.8343, 0.1683, 0.007], ["N", 0.1739, 0.6721, 0.0135], ["N", 0.3333, 0.0031, 0.0147], ["N", 0.1717, 0.1709, 0.0142], ["N", 0.3366, 0.4997, 0.0153], ["N", 0.5065, 0.8369, 0.015], ["N", 0.5052, 0.3331, 0.0144], ["N", 0.6698, 0.6661, 0.0145], ["N", 0.837, 0.0022, 0.0144], ["N", 0.6661, 0.1674, 0.0133], ["N", 0.8389, 0.5008, 0.0146], ["N", 0.0005, 0.8367, 0.0141], ["N", 0.0038, 0.3351, 0.0144], ["Ga", 0.1681, 0.6686, 0.0578], ["Ga", 0.3326, 0.0007, 0.0577], ["Ga", 0.1683, 0.1673, 0.0577], ["Ga", 0.334, 0.4997, 0.0585], ["Ga", 0.5009, 0.8342, 0.0583], ["Ga", 0.5003, 0.3326, 0.0577], ["Ga", 0.6671, 0.6661, 0.058], ["Ga", 0.8338, 0.9984, 0.0588], ["Ga", 0.6642, 0.1671, 0.0581], ["Ga", 0.8333, 0.4998, 0.0579], ["Ga", 0.0002, 0.8335, 0.0577], ["Ga", 0.0024, 0.3352, 0.0589], ["N", 0.0, 0.5, 0.0726], ["N", 0.1667, 0.8333, 0.0726], ["N", 0.0, 0.0, 0.0726], ["N", 0.1667, 0.3333, 0.0726], ["N", 0.3333, 0.6667, 0.0726], ["N", 0.3333, 0.1667, 0.0726], ["N", 0.5, 0.5, 0.0726], ["N", 0.6667, 0.8333, 0.0726], ["N", 0.5, 0.0, 0.0726], ["N", 0.6667, 0.3333, 0.0726], ["N", 0.8333, 0.6667, 0.0726], ["N", 0.8333, 0.1667, 0.0726], ["Ga", 0.0, 0.5, 0.1165], ["Ga", 0.1667, 0.8333, 0.1165], ["Ga", 0.0, 0.0, 0.1165], ["Ga", 0.1667, 0.3333, 0.1165], ["Ga", 0.3333, 0.6667, 0.1165], ["Ga", 0.3333, 0.1667, 0.1165], ["Ga", 0.5, 0.5, 0.1165], ["Ga", 0.6667, 0.8333, 0.1165], ["Ga", 0.5, 0.0, 0.1165], ["Ga", 0.6667, 0.3333, 0.1165], ["Ga", 0.8333, 0.6667, 0.1165], ["Ga", 0.8333, 0.1667, 0.1165], ["N", 0.1667, 0.6667, 0.1308], ["N", 0.3333, 1.0, 0.1308], ["N", 0.1667, 0.1667, 0.1308], ["N", 0.3333, 0.5, 0.1308], ["N", 0.5, 0.8333, 0.1308], ["N", 0.5, 0.3333, 0.1308], ["N", 0.6667, 0.6667, 0.1308], ["N", 0.8333, 1.0, 0.1308], ["N", 0.6667, 0.1667, 0.1308], ["N", 0.8333, 0.5, 0.1308], ["N", 0.0, 0.8333, 0.1308], ["N", 1.0, 0.3333, 0.1308], ["Ga", 0.1667, 0.6667, 0.1747], ["Ga", 0.3333, 1.0, 0.1747], ["Ga", 0.1667, 0.1667, 0.1747], ["Ga", 0.3333, 0.5, 0.1747], ["Ga", 0.5, 0.8333, 0.1747], ["Ga", 0.5, 0.3333, 0.1747], ["Ga", 0.6667, 0.6667, 0.1747], ["Ga", 0.8333, 1.0, 0.1747], ["Ga", 0.6667, 0.1667, 0.1747], ["Ga", 0.8333, 0.5, 0.1747], ["Ga", 0.0, 0.8333, 0.1747], ["Ga", 1.0, 0.3333, 0.1747], ["N", 0.0, 0.5, 0.1891], ["N", 0.1667, 0.8333, 0.1891], ["N", 0.0, 0.0, 0.1891], ["N", 0.1667, 0.3333, 0.1891], ["N", 0.3333, 0.6667, 0.1891], ["N", 0.3333, 0.1667, 0.1891], ["N", 0.5, 0.5, 0.1891], ["N", 0.6667, 0.8333, 0.1891], ["N", 0.5, 0.0, 0.1891], ["N", 0.6667, 0.3333, 0.1891], ["N", 0.8333, 0.6667, 0.1891], ["N", 0.8333, 0.1667, 0.1891], ["Ga", 0.0, 0.5, 0.2329], ["Ga", 0.1667, 0.8333, 0.2329], ["Ga", 0.0, 0.0, 0.2329], ["Ga", 0.1667, 0.3333, 0.2329], ["Ga", 0.3333, 0.6667, 0.2329], ["Ga", 0.3333, 0.1667, 0.2329], ["Ga", 0.5, 0.5, 0.2329], ["Ga", 0.6667, 0.8333, 0.2329], ["Ga", 0.5, 0.0, 0.2329], ["Ga", 0.6667, 0.3333, 0.2329], ["Ga", 0.8333, 0.6667, 0.2329], ["Ga", 0.8333, 0.1667, 0.2329], ["N", 0.1667, 0.6667, 0.2473], ["N", 0.3333, 1.0, 0.2473], ["N", 0.1667, 0.1667, 0.2473], ["N", 0.3333, 0.5, 0.2473], ["N", 0.5, 0.8333, 0.2473], ["N", 0.5, 0.3333, 0.2473], ["N", 0.6667, 0.6667, 0.2473], ["N", 0.8333, 1.0, 0.2473], ["N", 0.6667, 0.1667, 0.2473], ["N", 0.8333, 0.5, 0.2473], ["N", 0.0, 0.8333, 0.2473], ["N", 1.0, 0.3333, 0.2473], ["H", 0.3333, 1.0, 0.2702], ["H", 0.1667, 0.1667, 0.2702], ["H", 0.3333, 0.5, 0.2702], ["H", 0.5, 0.8333, 0.2702], ["H", 0.6667, 0.6667, 0.2702], ["H", 0.6667, 0.1667, 0.2702], ["H", 0.8333, 0.5, 0.2702], ["H", 0.0, 0.8333, 0.2702], ["H", 1.0, 0.3333, 0.2702], ["N", 0.9621, 0.3391, 0.7246], ["O", 0.5761, 0.5451, 0.9037], ["Hf", 0.6998, 0.5104, 0.701], ["O", 0.4181, 0.7078, 0.8352], ["Hf", 0.5235, 0.3467, 0.9277], ["O", 0.3309, 0.845, 0.7162], ["N", 0.1511, 0.3137, 0.6751], ["Hf", 0.8997, 0.514, 0.8195], ["O", 0.6898, 0.3427, 0.6735], ["O", 0.3169, 0.1844, 0.8365], ["Hf", 0.8668, 0.4892, 0.9327], ["O", 0.7154, 0.3649, 0.7319], ["O", 0.8497, 0.5761, 0.7813], ["O", 0.8423, 0.174, 0.6685], ["Hf", 0.186, 0.0699, 0.8679], ["O", 0.3644, 0.724, 0.7729], ["O", 0.6696, 0.2924, 0.7963], ["N", 0.889, 0.6395, 0.7238], ["O", 0.1712, 0.3456, 0.9582], ["Hf", 0.5314, 0.1787, 0.761], ["Hf", 0.8184, 0.7345, 0.7594], ["O", 0.3931, 0.622, 0.906], ["N", 0.3425, 0.1833, 0.955], ["N", 0.6897, 0.3608, 0.9552], ["Hf", 0.3061, 0.3451, 0.8079], ["O", 0.5884, 0.1614, 0.8471], ["Hf", 0.9728, 0.8473, 0.9354], ["O", 0.6791, 0.8228, 0.9595], ["O", 0.4318, 0.2796, 0.7859], ["Hf", 0.1389, 0.4906, 0.6982], ["O", 0.9416, 0.6754, 0.8478], ["O", 0.0263, 0.5046, 0.9592], ["O", 0.8764, 0.8754, 0.7243], ["O", 0.096, 0.5519, 0.8472], ["Hf", 0.7555, 0.1637, 0.8148], ["O", 0.4563, 0.975, 0.9601], ["Hf", 0.3706, 0.4609, 0.8784], ["O", 0.938, 0.6725, 0.9038], ["O", 0.1199, 0.1849, 0.7291], ["Hf", 0.5365, 0.2974, 0.8278], ["O", 0.2018, 0.4356, 0.783], ["O", 0.8159, 0.6609, 0.6694], ["O", 0.0286, 0.1377, 0.8899], ["Hf", 0.8313, 0.9695, 0.8721], ["O", 0.2258, 0.912, 0.8665], ["Hf", 0.6923, 0.2224, 0.8864], ["O", 0.1195, 0.6662, 0.7941], ["O", 0.6208, 0.5781, 0.7358], ["Hf", 0.4683, 0.6195, 0.7507], ["O", 0.8454, 0.3309, 0.8471], ["Hf", 0.1649, 0.2017, 0.9283], ["Hf", 0.0297, 0.2733, 0.7648], ["Hf", 0.5426, 0.663, 0.9365], ["O", 0.9816, 0.9848, 0.6694], ["O", 0.9059, 0.3612, 0.9035], ["O", 0.8004, 0.0728, 0.7203], ["Hf", 0.4736, 0.8281, 0.6867], ["O", 0.1697, 0.3947, 0.9012], ["O", 0.9362, 0.168, 0.8366], ["Hf", 0.3377, 0.0147, 0.9352], ["O", 0.9992, 0.9681, 0.847], ["O", 0.6474, 0.7956, 0.7717], ["Hf", 0.9797, 0.8175, 0.6964], ["O", 0.536, 0.7925, 0.7249], ["O", 0.705, 0.4193, 0.8977], ["O", 0.4666, 0.9926, 0.667], ["O", 0.3775, 0.1978, 0.7271], ["O", 0.3221, 0.166, 0.6703], ["Hf", 0.6572, 0.9687, 0.7505], ["O", 0.3181, 0.4818, 0.7221], ["Hf", 0.2484, 0.5984, 0.8117], ["O", 0.4719, 0.4431, 0.8422], ["O", 0.8624, 0.6652, 0.9589], ["O", 0.3689, 0.6503, 0.961], ["O", 0.2164, 0.4034, 0.8433], ["O", 0.6923, 0.7414, 0.859], ["O", 0.1627, 0.866, 0.6701], ["O", 0.0176, 0.9093, 0.7742], ["Hf", 0.605, 0.7387, 0.819], ["O", 0.7125, 0.477, 0.8393], ["Hf", 0.2426, 0.7907, 0.7574], ["O", 0.5013, 0.4629, 0.6756], ["Hf", 0.205, 0.5393, 0.9329], ["N", 0.1263, 0.1727, 0.7899], ["O", 0.6399, 0.8458, 0.6677], ["Hf", 0.9385, 0.993, 0.806], ["N", 0.3322, 0.2792, 0.8984], ["Hf", 0.9201, 0.4966, 0.7484], ["O", 0.3176, 0.6498, 0.6704], ["O", 0.744, 0.0755, 0.8878], ["Hf", 0.1074, 0.7138, 0.8738], ["Hf", 0.9692, 0.1247, 0.6953], ["O", 0.5943, 0.0489, 0.7837], ["O", 0.1739, 0.6735, 0.9111], ["Hf", 0.3207, 0.3211, 0.698], ["Hf", 0.7614, 0.6148, 0.8744], ["O", 0.0112, 0.0245, 0.9581], ["O", 0.1215, 0.6097, 0.7333], ["N", 0.5706, 0.0844, 0.7245], ["O", 0.5078, 0.4928, 0.9592], ["O", 0.33, 0.0029, 0.7694], ["O", 0.1561, 0.8607, 0.9581], ["O", 0.1539, 0.9367, 0.7234], ["O", 0.0168, 0.5036, 0.6695], ["O", 0.8498, 0.093, 0.7792], ["Hf", 0.3371, 0.0189, 0.6981], ["Hf", 0.1943, 0.0786, 0.7587], ["O", 0.9277, 0.3653, 0.7883], ["O", 0.5063, 0.1555, 0.9091], ["O", 0.836, 0.8436, 0.9052], ["O", 0.4593, 0.5529, 0.7933], ["Hf", 0.7522, 0.2298, 0.7031], ["Hf", 0.0187, 0.325, 0.8673], ["O", 0.1505, 0.0003, 0.9127], ["O", 0.8049, 0.7765, 0.8046], ["O", 0.7224, 0.9519, 0.8284]]}, "definitions": "The barrier for holes is the channel's valence edge less the insulator's, and that for electrons is the insulator's conduction edge less the channel's. By our own rule, the glass's valence edge passes over one filled level for every 20 anions, which in oxides usually puts it 0.2 to 0.7 eV under the highest, and with nitrogen can put it further. Its conduction edge passes over up to as many empty levels that are spread over fewer than ten atoms.", "run_times": ["r²SCAN and HSE06 on the channel's crystal (4 atoms): 11 s on 16 vCPUs (Intel Xeon).", "melt, quench and vibrations of the glass with PET-MAD, 6 runs (99 atoms): 1,754 to 2,446 s each on 4 vCPUs (AMD EPYC).", "r²SCAN relaxation of the glass in the DFT code, 6 runs (99 atoms): 129 to 827 s each on 16 vCPUs (AMD EPYC, Intel Xeon).", "levels of the glass in the DFT code, once with HSE06 and twice with dielectric-dependent PBE0, 6 runs (99 atoms): 423 to 873 s each on 16 vCPUs (AMD EPYC, Intel Xeon).", "melt and quench of the insulator on the channel with PET-MAD, 10 runs (284 atoms): 1,059 to 1,994 s each on 16 vCPUs (AMD EPYC).", "r²SCAN relaxation of the stack in the DFT code, 10 runs (374 atoms): 414 to 840 s each on 16 vCPUs (AMD EPYC, Intel Xeon)."]}